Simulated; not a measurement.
{"formula": "BaSrNi2As4", "space_group": "Amm2", "property": "band gap", "method": {"name": "HSE06, without phonons or spin–orbit coupling", "program": "dft", "known_error": "In our tests HSE06 closed several narrow gaps, of up to 0.3 eV, and an optical one of 0.75 eV. A zero can also be false where the real crystal has a lower symmetry."}, "structure": {"cell": {"a": 4.437, "b": 4.532, "c": 16.574}, "sites": [["Ba", "2a", 0, 0, 0], ["Sr", "2b", 0.5, 0, 0.2107], ["Ni", "2a", 0, 0, 0.7927], ["Ni", "2b", 0.5, 0, 0.4129], ["As", "2a", 0, 0, 0.3527], ["As", "2a", 0, 0, 0.6509], ["As", "2b", 0.5, 0, 0.5625], ["As", "2b", 0.5, 0, 0.8517]], "relaxed_in": "r²SCAN", "starting_structure": "a calculated one from the Open Quantum Materials Database"}, "values": {"band_gap_eV": 0.0}, "ground_state": {"method": "r²SCAN", "program": "dft", "energy_above_hull_meV_per_atom": 21, "band_gap_eV": 0.0, "magnetic_order": "none"}, "run_times": {"this_property": ["HSE06 single point with band energies (8 atoms, 100 k-points, bands at 11 k-points): 3.2 min on 16 vCPUs (AMD EPYC)."]}}